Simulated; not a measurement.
{"formula": "ZrF4", "space_group": "C2/c", "property": "relaxed structure and formation energy", "method": {"name": "r²SCAN", "program": "dft", "known_error": "On oxides and halides in our tests, it missed measured formation enthalpies by 0.07 eV per atom and volumes by 1% on average. Its competing phases and elements may have used any of our builds. Put on one zero, their energies agreed within 0.13 meV per atom in nine of ten, but about one magnetic run in fifty ended in another state."}, "notes": ["A learned potential took the relaxation's first steps, and DFT finished it. No distortion of lower symmetry was looked for, except any that an order of spins or orbitals brings, so the crystal may be unstable against one.", "The hull is built from a list of measured and predicted phases of these elements, in the same method. Most of those were relaxed by a learned potential and then loosely by DFT, which in a few left the potential's cell as it was.", "In our tests the cohesive energies of 22 transition metals missed by 0.4 eV per atom on average, and a compound carries its elements' errors in proportion.", "A label such as Zr1 counts that element's sites, in the structure's order.", "The formation energy is relative to ω-Zr (lower in r²SCAN than its usual form) and F₂ molecules.", "A real form can lie above another if it is made at high pressure or temperature. DFT can also misrank two forms, as r²SCAN puts rutile above anatase, and hcp Co above bcc.", "The gap of a halide in r²SCAN is typically 25 to 35% too narrow, by our tests."], "caution": "Some of these results are doubtful; see the notes after them.", "values": {"formation_energy_eV_per_atom": -4.039, "energy_above_hull_meV_per_atom": 6, "cohesive_energy_eV_per_atom": 5.88, "band_gap_eV": 5.47, "gap_is_direct": false, "least_direct_gap_eV": 5.59, "density_g_per_cm3": 4.53, "volume_Å3_per_atom": 12.27, "magnetic_order": "none", "dimensions_of_bonding": 3, "is_polar": false, "nearest_neighbours_Å": {"Zr–F": 2.06}, "neighbours": {"Zr1 and Zr2": "8 F at 2.06 to 2.18 Å", "F1, F2, F3, F4, F5, F6 and F7": "2 Zr at 2.06 to 2.18 Å (159 to 180° apart)"}, "lowest_mixture_of_other_formulas": [{"formula": "ZrF3", "space_group": "Cmmm", "share_of_atoms": 0.8, "formation_energy_eV_per_atom": -3.587, "structure_is_by_analogy": true}, {"formula": "F2", "space_group": "C2/c", "share_of_atoms": 0.2, "formation_energy_eV_per_atom": -0.048, "structure_is_from": "the Materials Project"}], "energy_above_that_mixture_meV_per_atom": -1160}, "measured": ["The measured heat capacity is 20.74 J/(K·mol of atoms), at 298 K (quoted by the CRC Handbook of Chemistry and Physics, 2000).", "The measured standard entropy is 20.92 J/(K·mol of atoms), at 298 K (quoted by the CRC Handbook of Chemistry and Physics, 2000).", "Measured: cohesive energy 5.85 eV per atom (heats of formation).", "Measured: density 4.6 g/cm³ (289 K).", "Measured: density 4.5 g/cm³.", "Measured: formation enthalpy -1911.3 kJ/mol (monoclinic, 298 K).", "Measured: formation enthalpy -3.86 eV/atom (single crystal, 298 K).", "Measured: formation enthalpy -1911 kJ/mol (298 K, fluorine bomb calorimetry).", "Measured on ZrF4 (P42/m): volume 12.04 Å³/atom (293 K, diffraction)."], "structure": {"cell": {"a": 11.826, "b": 9.976, "c": 7.729, "beta": 126.15}, "sites": [["Zr", "4e", 0, 0.214, 0.25], ["Zr", "8f", 0.2053, 0.4287, 0.8328], ["F", "4c", 0.25, 0.25, 0], ["F", "4e", 0, 0.6068, 0.25], ["F", "8f", 0.1095, 0.2925, 0.5754], ["F", "8f", 0.1172, 0.0541, 0.4556], ["F", "8f", 0.1183, 0.3794, 0.2827], ["F", "8f", 0.1232, 0.1534, 0.1502], ["F", "8f", 0.2121, 0.4707, 0.1063]], "relaxed_in": "r²SCAN", "before_relaxation": {"source": "a calculated one from the Materials Project", "space_group": "C2/c", "cell": {"a": 11.815, "b": 9.984, "c": 7.727, "beta": 126.23}, "sites": [["Zr", "4e", 0, 0.2144, 0.25], ["Zr", "8f", 0.2057, 0.4286, 0.8336], ["F", "4c", 0.25, 0.25, 0], ["F", "4e", 0, 0.6065, 0.25], ["F", "8f", 0.1094, 0.2926, 0.5751], ["F", "8f", 0.1169, 0.0539, 0.4552], ["F", "8f", 0.1189, 0.3794, 0.2835], ["F", "8f", 0.123, 0.1536, 0.1498], ["F", "8f", 0.2126, 0.4704, 0.107]]}}, "notes_on_the_results": {"notes": ["Through its 8 F, each Zr shares corners with 8 Zr.", "The crystal lies 6 meV per atom above another structure of this formula, a measured one (COD 2019609) in space group P2_1/c. That structure has a formation energy of −4.045 eV per atom and 12.0 Å³ per atom, and is listed with 20 atoms in its primitive cell. On its own mesh of k-points, that structure's gap is 6.3 eV in r²SCAN.", "The relaxed crystal is itself among the listed phases, one from the Materials Project, and the Materials Project or the COD lists a sample in its space group.", "No moments survive from a start with parallel spins.", "The band gap is indirect, from a point near k = (0.64, 0, −0.65) to Γ. The least direct gap lies at Γ. Here k is in the reciprocal axes of the conventional cell."]}, "run_times": {"relaxation_and_ground_state": ["r²SCAN single point, 2 runs (30 atoms): 7 s (3×3×3 k-mesh, spin-polarised) and 12 s (120 k-points) on 16 vCPUs (AMD EPYC).", "r²SCAN relaxation (30 atoms, 3×3×3 k-mesh, 4 steps): 9 s on 16 vCPUs (AMD EPYC).", "r²SCAN single point with band energies, 3 runs (30 atoms, 3×3×3 k-mesh): from 7 s (bands at 15 k-points) to 13 s (bands at 77 k-points) on 16 vCPUs (AMD EPYC), summing to 28 s.", "Together these used 15 vCPU-minutes."]}}